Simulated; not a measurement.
{"formula": "YAgS2", "space_group": "P3m1", "property": "second-order optical susceptibility", "method": {"name": "r²SCAN perturbation theory to third order, for the electrons at low frequency with the ions held", "program": "The DFT code, with our own scripts for the figures over directions", "known_error": "In our tests on 17 crystals with gaps over 1.5 eV in r²SCAN, a main entry was typically 15% from the one measured with infrared light and at worst 3 times it, in NaNO₂, and small entries were far rougher."}, "notes": ["The response has local fields but no excitons, and keeps r²SCAN's own gap, which is about 2.5 eV on its k-mesh, though a mesh can miss the band edges.", "d is half of χ⁽²⁾, in Voigt's notation with x along a and z along c. Symmetry, and Kleinman's at low frequency, gives the entries that aren't listed, and all change sign in the inverted crystal.", "A powder's d is Kurtz and Perry's root mean square over orientations, which ignores phase matching. The largest d is a size, without its sign.", "Miller's ratio is the powder's d over the cube of the mean linear susceptibility.", "The remaining notes are on the crystal's structure and ground state.", "r²SCAN puts Cu's and Ag's filled d levels too high, so such a compound's gap is typically 0.6 to 1.1 eV too narrow, and can close."], "caution": "The crystal's structure or ground state is in some doubt; see the notes after the results.", "values": {"powder_d_pm_per_V": 6.53, "largest_d_with_pump_and_harmonic_polarised_alike_pm_per_V": 8.75, "light_polarised_for_that_d": "at θ = 79° from z and φ = 30° from x", "d_pm_per_V": {"d22": -8.35, "d33": 5.44, "d31": 1.47}, "refractive_indices_for_light_polarised": {"across c": 2.49, "along c": 2.494}, "miller_ratio_pm_per_V": 0.046}, "structure": {"cell": {"a": 4.033, "c": 6.634}, "sites": [["Ag", "1a", 0, 0, 0], ["Y", "1b", "1/3", "2/3", 0.4217], ["S", "1a", 0, 0, 0.6283], ["S", "1c", "2/3", "1/3", 0.1869]], "relaxed_in": "r²SCAN", "starting_structure": "a calculated one from the Open Quantum Materials Database"}, "ground_state": {"method": "r²SCAN", "program": "dft", "energy_above_hull_meV_per_atom": 8, "magnetic_order": "none"}, "notes_on_the_results": {"notes": ["The remaining notes are on the crystal's structure and ground state.", "The crystal lies 8 meV per atom above another structure of this formula, one built by analogy with a form of YCuS₂, in space group Pnma."]}, "run_times": {"this_property": ["r²SCAN DFPT Raman tensors and χ⁽²⁾ with their ground state (4 atoms, 144 k-points, 600-point k-mesh for the density and further k-points of its own for the field's response): 44 s on 16 vCPUs (AMD EPYC)."]}}